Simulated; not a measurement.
{"material": "amorphous Ti₇₉Al₂₁ oxide", "nominal_atomic_percent": {"Al": 7.25, "O": 65.46, "Ti": 27.29}, "how_its_cells_were_made": "The learned potential PET-MAD-S 1.6 cooled 6 melts of about 100 atoms (starting temperature 2900 to 3300 K) at 63 to 73 K/ps, with its pressure corrected to DFT's, to 45% of their starting temperature, and then to 300 K in a few ps. VASP, in r²SCAN+rVV10 without spin, then relaxed each glass's atoms and volume at 0 K. Springs kept the hot anions from pairing. So fast a quench leaves more disorder than a real glass has, and the composition may really crystallise or unmix.", "cells": 6, "density": {"method": "The volume that VASP's r²SCAN+rVV10 gave after the learned potential's quench.", "known_error": "It was 4% from the measured density (root mean square) in 45 oxide glasses and dense films.", "g_per_cm3": 3.75}, "thermal_conductivity": {"method": "Calculated by the harmonic theory of Allen and Feldman, in r²SCAN+rVV10 without spin, by our plane-wave PAW DFT code. That relaxed each cell's atoms again at its volume, to 0.003 eV/Å, and found its force constants by perturbation theory, at 500 eV and Γ. They were interpolated to 4×4×4 wavevectors, with the long-ranged forces of the Born charges. A mode's diffusivity sums its couplings to the others by the heat flux, and we gave that sum's delta function a Gaussian's standard deviation of 1.3 to 1.4 meV, which is four spacings of the lower half of the modes. The modes have Bose–Einstein statistics, and the structure is frozen at every temperature. Anharmonicity, the long free paths of sound waves, any electrons' heat and a film's interfaces are left out.", "known_error": "It usually reads low, and it failed its check on films. For about 55 bulk oxide glasses at room temperature, it gave a median 0.8 of the measured value, and 0.65 to 1.1 for eight in ten. About a quarter of those were measured as diffusivities, which we multiplied by our own heat capacities. For 19 oxide and nitride films the median was 0.8 too, but that range was 0.5 to 1.6, and it predicted the changes between one laboratory's films no better than assuming none. In–Zn and In–Ga–Zn oxides read 0.45 to 0.75, and no oxide of Hf or Zr could be checked. Other temperatures are nearly unchecked, and the cold values can be much lower still, as Si₃N₄'s was at 100 K.", "numerical_tests": "In tests on three to fourteen oxide cells each, other k-points, a higher cutoff or HSE06 moved the value at 300 K by under 2%. Twice the atoms moved Al₂O₃'s by 2%, and SiO₂'s by −1 ± 8%. VASP's force constants, with our own sum, agreed within 3% in two cells.", "cautions": ["Some of these results are doubtful; see the notes after them."], "at_300_k_w_per_m_k": 1.25, "its_standard_error_over_the_cells": 0.02, "by_cell_at_300_k_w_per_m_k": {"1": 1.15, "2": 1.23, "3": 1.31, "4": 1.29, "5": 1.24, "6": 1.29}, "thermal_diffusivity_at_300_k_mm2_per_s": 0.482, "by_temperature_w_per_m_k": {"100 K": 0.536, "150 K": 0.806, "200 K": 1.0, "250 K": 1.15, "300 K": 1.25, "400 K": 1.38, "500 K": 1.46, "600 K": 1.51}, "notes_on_the_results": {"cautions": ["In cell 3, some interpolated modes away from Γ are imaginary, and are left out."]}}, "minimum_thermal_conductivity": {"method": "Cahill and Pohl's formula, for comparison, with the speeds of sound from Voigt's averages of VASP's r²SCAN+rVV10 elastic constants. For those a learned potential proposed how the ions follow a strain.", "known_error": "For about 75 oxides and nitrides, the value at 300 K was a median 1.0 times the measured one, and 0.7 to 1.6 for eight in ten. Such cells' Young's moduli average about a fifth under the measured ones, so the speeds are probably a tenth low.", "longitudinal_and_transverse_speeds_km_per_s": [6.9, 3.67], "at_300_k_w_per_m_k": 1.3, "at_high_temperature_w_per_m_k": 1.6}, "thermodynamics": {"method": "Our harmonic sums over the same r²SCAN+rVV10 modes of our DFT code, at constant volume.", "known_error": "They weren't checked against measurements. They leave out anharmonicity, expansion, the glass transition and the configurational entropy.", "heat_capacity_j_per_g_k": {"100 K": 0.235, "150 K": 0.392, "200 K": 0.52, "250 K": 0.619, "300 K": 0.694, "400 K": 0.792, "500 K": 0.849, "600 K": 0.884}, "vibrational_entropy_at_300_k_j_per_k_and_mole_of_atoms": 16.1, "zero_point_energy_mev_per_atom": 78.2}, "vibrations": {"method": "Our sums over the same harmonic r²SCAN+rVV10 modes and Allen–Feldman diffusivities of our DFT code, with the cells pooled. A participation ratio is 1 where all atoms share a mode's energy equally.", "known_error": "They weren't checked against measurements. In four cells of various glasses, VASP's wavenumbers agreed within about 5 cm⁻¹ (root mean square). So small a cell describes the lowest band poorly, and overstates a localised mode's participation ratio.", "columns": ["per cent of the modes", "their mean diffusivity in mm²/s", "per cent of the conductivity at 300 K", "their mean participation ratio at Γ", "per cent of the infrared intensity at Γ, by the Born charges of every cell"], "by_wavenumber_per_cm": {"0 to 100": [3.9, 1.011, 11.5, 0.36, 0.8], "100 to 200": [14.5, 0.593, 24.1, 0.44, 4.5], "200 to 300": [17.3, 0.513, 23.0, 0.47, 12.7], "300 to 400": [15.6, 0.448, 16.4, 0.48, 19.4], "400 to 500": [14.3, 0.377, 10.9, 0.44, 19.1], "500 to 600": [12.4, 0.325, 6.9, 0.4, 19.0], "600 to 700": [8.3, 0.291, 3.4, 0.33, 11.7], "700 to 800": [6.2, 0.318, 2.2, 0.28, 6.9], "800 to 900": [5.2, 0.302, 1.4, 0.19, 3.6], "900 to 1000": [2.2, 0.225, 0.3, 0.09, 2.2], "1000 to 1100": [0.1, 0.037, 0.0, 0.02, 0.2]}}, "dielectric_response": {"method": "Perturbation theory in r²SCAN+rVV10 by our DFT code, on a shifted 2×2×2 mesh, with the ions' part from the harmonic modes at Γ. One soft mode can dominate that part in a cell, so these are medians over every cell.", "known_error": "These weren't themselves checked against measurements. In 356 oxide cells both constants were a median 2% above those of a method in VASP, whose static constant erred by about 25% against measured oxides. That one was 1.6 to 1.8 times too high for five of nine films with much La or Zr, and only 0.4 to 0.6 of the four highest measured constants, those of Nb₂O₅, SrTa₂O₆, LaLuO₃ and a bismuth borate.", "electronic_dielectric_constant": 5.0, "static_dielectric_constant": 24.7, "mean_born_charges_e": {"Al": 3.28, "O": -2.47, "Ti": 5.04}}, "run_times": ["r²SCAN+rVV10 relaxation, perturbation theory with a field and Allen–Feldman sums in our DFT code, 6 runs (96 to 104 atoms): 419 to 569 s each on 16 vCPUs (AMD EPYC)."]}